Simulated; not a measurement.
{"formula": "Zr4AuC2As", "space_group": "P-6m2", "property": "Mössbauer parameters", "of": {"nucleus": "197Au"}, "method": {"name": "r²SCAN", "program": "dft", "known_error": "Those of linear gold(I) were 11 to 38% too small, and those of square-planar gold(III) up to 1.9 mm/s off, most of all where the measured one is near zero."}, "notes": ["Spin–orbit coupling is left out, which can move the gradients at and beside Au. In our tests it moved some heavy elements' by next to nothing, and Bi's in Bi₂Se₃ by over half.", "The line was fitted to shifts from −1.47 to +2.45 mm/s, so one outside that range may be further off."], "structure": {"cell": {"a": 3.426, "c": 13.183}, "sites": [["Zr", "2g", 0, 0, 0.3563], ["Zr", "2h", "1/3", "2/3", 0.1632], ["Au", "1a", 0, 0, 0], ["C", "2i", "2/3", "1/3", 0.2601], ["As", "1d", "1/3", "2/3", 0.5]], "relaxed_in": "r²SCAN", "starting_structure": "a calculated one from the Open Quantum Materials Database"}, "values": {"sites": {"Au": {"isomer_shift_mm_per_s": null, "quadrupole_splitting_mm_per_s": -2.44, "Vzz_1e21_V_per_m2": -23.0, "asymmetry": 0, "Vzz_axis": "along c"}}}, "ground_state": {"method": "r²SCAN", "program": "dft", "energy_above_hull_meV_per_atom": 69, "magnetic_order": "none"}, "notes_on_the_results": {"notes": ["The parameters are for atoms at rest. Velocities are for the γ ray of 77.3 keV. The splitting has the sign of eQVzz, for the ground level's tabulated quadrupole moment Q of +547 mb (Stone, IAEA, INDC(NDS)-0833, 2021).", "At Au the isomer shift comes out as +7.05 mm/s.", "By Löwdin's projections in the DFT code, Au's d orbitals hold 9.59 electrons, and dxy + dx²−y² − (dxz + dyz)/2 − dz² is +0.06, with z along the axis of Vzz. These counts move charge from anions to cations, so they compare only between sites with like neighbours, and to about 0.03 electron. A positive imbalance makes Vzz more positive, but uneven p orbitals, which aren't counted, often outweigh it.", "The isomer shift is against a source in Pt, from the density at the nucleus by a straight line that is fitted to the measured shifts of 12 sites. It misses those by nearly a fifth of their range, so the shift isn't given as a value."]}, "run_times": {"this_property": ["r²SCAN single point with electric field gradients (8 atoms, 4,032 k-points): 38 s on 4 vCPUs (Intel Xeon).", "r²SCAN single point with electric field gradients on a coarser k-mesh as a check (8 atoms, 1,805 k-points): 78 s on 4 vCPUs (Intel Xeon).", "r²SCAN single point (8 atoms, 900 k-points): 30 s on 4 vCPUs (AMD EPYC).", "Together these used 9.7 vCPU-minutes."]}}